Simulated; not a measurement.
{"series": "Capture at the (-1/-2) level of Be_Al in wurtzite AlN, alone and with a neighbouring defect", "what_changes": "the neighbour", "about": "These values are gathered from the members' own records, and the series may have further members that aren't given here. A pair of members is compared in the methods that have both. The methods disagree on it if two put it in opposite orders, each by more than any stated margin, and it's otherwise too close to tell if one is within that margin. Signs are counted likewise. A percentage is null where the mean size is within the margin. Agreement between methods doesn't show that they're right.", "quantities": [{"quantity": "the level above the valence band, in eV", "methods_and_checks": ["DFT, in supercells of 120 to 224 sites, with the screened hybrid HSE06, r²SCAN with 1/ε∞ of exact exchange (DD-r²SCAN), the middle-range hybrid HISS and plain r²SCAN. Each has its own band edges and its own curves, along the line between the two charges' minima. A small v is a vacancy. HSE06's levels passed their lab check, missing 55 measured ones, mostly in Si, Ge and GaN, by 0.13 eV on average (10% of the gap), while HISS's and r²SCAN's failed it. HSE06's differences within a host missed by 0.14 eV, nearly their own mean size, its only three in oxides were about 0.4 eV too shallow, and no gate oxide or silicon nitride was checked."], "members": [{"member": "Be_Al–v_Al", "note": "Its own record has further notes.", "HSE06": 2.26, "DD-r²SCAN": 2.81, "HISS": 2.74, "r²SCAN": 1.8}, {"member": "Be_Al–H_i", "note": "-1 is never the stable charge. Its own record has further notes.", "HSE06": 2.93, "DD-r²SCAN": 3.43, "HISS": 3.34, "r²SCAN": 2.41}, {"member": "Be_Al–Li_Al", "note": "Its own record has further notes.", "HSE06": 1.57, "DD-r²SCAN": 2.11, "HISS": 2.03, "r²SCAN": 1.14}, {"member": "Be_Al–Be_Al", "note": "Its own record has further notes.", "DD-r²SCAN": 2.49, "r²SCAN": 1.39}, {"member": "Be_Al–C_N", "note": "Its own record has further notes.", "HSE06": 2.86, "DD-r²SCAN": 3.48, "HISS": 3.45, "r²SCAN": 2.37}, {"member": "Be_Al–Mg_Al", "note": "Its own record has further notes.", "HSE06": 1.63, "DD-r²SCAN": 2.16, "r²SCAN": 1.19}, {"member": "Be_Al–Ca_Al", "note": "Its own record has further notes.", "HSE06": 2.13, "DD-r²SCAN": 2.69, "HISS": 2.61, "r²SCAN": 1.66}, {"member": "Be_Al–Ti_Al", "note": "Its own record has further notes. It's outside the gap in r²SCAN.", "HSE06": 5.54, "DD-r²SCAN": 5.99, "HISS": 5.94, "r²SCAN": 5.0}, {"member": "Be_Al–Zn_Al", "note": "Its own record has further notes.", "HSE06": 1.74, "DD-r²SCAN": 2.26, "HISS": 2.18, "r²SCAN": 1.33}]}, {"quantity": "the mean of the two charges' relaxation energies, in eV", "methods_and_checks": ["DFT, in supercells of 120 to 224 sites, with the screened hybrid HSE06, r²SCAN with 1/ε∞ of exact exchange (DD-r²SCAN), the middle-range hybrid HISS and plain r²SCAN. Each has its own band edges and its own curves, along the line between the two charges' minima. A small v is a vacancy. These missed their lab check: 20 in HSE06, mostly in GaN, were too large by 0.17 eV on average (53% of their mean), as an offset and not a factor, though changes within a host were good to 28%."], "members": [{"member": "Be_Al–v_Al", "note": "Its own record has further notes.", "HSE06": 0.63, "DD-r²SCAN": 0.77}, {"member": "Be_Al–H_i", "note": "-1 is never the stable charge. Its own record has further notes.", "HSE06": 1.42, "DD-r²SCAN": 1.53, "HISS": 1.61}, {"member": "Be_Al–Li_Al", "note": "Its own record has further notes.", "HSE06": 0.77, "DD-r²SCAN": 0.89, "HISS": 0.98, "r²SCAN": 0.55}, {"member": "Be_Al–Be_Al", "note": "Its own record has further notes.", "HSE06": 1.28, "DD-r²SCAN": 1.42, "HISS": 1.52, "r²SCAN": 1.08}, {"member": "Be_Al–C_N", "note": "Its own record has further notes.", "HSE06": 1.08, "DD-r²SCAN": 1.16, "r²SCAN": 1.03}, {"member": "Be_Al–Mg_Al", "note": "Its own record has further notes."}, {"member": "Be_Al–Ca_Al", "note": "Its own record has further notes.", "HSE06": 0.82, "DD-r²SCAN": 0.88, "r²SCAN": 0.72}, {"member": "Be_Al–Ti_Al", "note": "Its own record has further notes.", "HSE06": 0.74, "DD-r²SCAN": 0.82, "HISS": 0.87, "r²SCAN": 0.68}, {"member": "Be_Al–Zn_Al", "note": "Its own record has further notes.", "HSE06": 0.75, "r²SCAN": 0.57}]}, {"quantity": "the classical barrier to capturing an electron, in eV, where the level is in the gap and the curves give one under 2.5", "methods_and_checks": ["DFT, in supercells of 120 to 224 sites, with the screened hybrid HSE06, r²SCAN with 1/ε∞ of exact exchange (DD-r²SCAN), the middle-range hybrid HISS and plain r²SCAN. Each has its own band edges and its own curves, along the line between the two charges' minima. A small v is a vacancy. These missed their lab check: half of 16 in HSE06 were 0.12 to 2.3 eV where the measured activation energy is under 0.09, so a high one doesn't show that the real capture is slow."], "members": [{"member": "Be_Al–v_Al", "note": "Its own record has further notes. HSE06's is over 2.5."}, {"member": "Be_Al–H_i", "note": "-1 is never the stable charge. Its own record has further notes."}, {"member": "Be_Al–Li_Al", "note": "Its own record has further notes. HSE06's is over 2.5."}, {"member": "Be_Al–Be_Al", "note": "Its own record has further notes."}, {"member": "Be_Al–C_N", "note": "Its own record has further notes."}, {"member": "Be_Al–Mg_Al", "note": "Its own record has further notes. HSE06's is over 2.5."}, {"member": "Be_Al–Ca_Al", "note": "Its own record has further notes."}, {"member": "Be_Al–Ti_Al", "note": "Its own record has further notes.", "DD-r²SCAN": 0.01, "HISS": 0.01}, {"member": "Be_Al–Zn_Al", "note": "Its own record has further notes."}]}, {"quantity": "the classical barrier to capturing a hole, in eV, where the level is in the gap and the curves give one under 2.5", "methods_and_checks": ["DFT, in supercells of 120 to 224 sites, with the screened hybrid HSE06, r²SCAN with 1/ε∞ of exact exchange (DD-r²SCAN), the middle-range hybrid HISS and plain r²SCAN. Each has its own band edges and its own curves, along the line between the two charges' minima. A small v is a vacancy. These missed their lab check: half of 16 in HSE06 were 0.12 to 2.3 eV where the measured activation energy is under 0.09, so a high one doesn't show that the real capture is slow."], "members": [{"member": "Be_Al–v_Al", "note": "Its own record has further notes. HSE06's, DD-r²SCAN's, HISS's and r²SCAN's rest on an extended curve."}, {"member": "Be_Al–H_i", "note": "-1 is never the stable charge. Its own record has further notes. DD-r²SCAN's, HISS's and r²SCAN's rest on an extended curve."}, {"member": "Be_Al–Li_Al", "note": "Its own record has further notes. HSE06's, DD-r²SCAN's, HISS's and r²SCAN's rest on an extended curve."}, {"member": "Be_Al–Be_Al", "note": "Its own record has further notes. HSE06's is 0.2 to 0.4, by where the extension begins. In HSE06 the range of the hole's barrier includes an extension from a point at which two orbitals seem to mix, which tends to be too high."}, {"member": "Be_Al–C_N", "note": "Its own record has further notes. HSE06's, DD-r²SCAN's, HISS's and r²SCAN's rest on an extended curve."}, {"member": "Be_Al–Mg_Al", "note": "Its own record has further notes. HSE06's is 0.3 to 0.6, by where the extension begins. r²SCAN's rests on an extended curve. In HSE06 the range of the hole's barrier includes an extension from a point at which two orbitals seem to mix, which tends to be too high."}, {"member": "Be_Al–Ca_Al", "note": "Its own record has further notes. HSE06's, DD-r²SCAN's, HISS's and r²SCAN's rest on an extended curve."}, {"member": "Be_Al–Ti_Al", "note": "Its own record has further notes. HSE06's is over 2.5."}, {"member": "Be_Al–Zn_Al", "note": "Its own record has further notes. HSE06's is 0.5 to 0.8, by where the extension begins. DD-r²SCAN's and HISS's rest on an extended curve. In HSE06 the range of the hole's barrier includes an extension from a point at which two orbitals seem to mix, which tends to be too high."}]}]}